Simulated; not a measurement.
{"formula": "Sm(NH2SO3)3·H2O", "space_group": "P-1", "property": "band gap under pressure", "method": {"name": "r²SCAN+rVV10, from cells of slightly less and more volume with the shape and atoms relaxed, at 0 K", "program": "our DFT code", "known_error": "In our tests of r²SCAN on nine mostly stiff crystals without moments, the gap's dE/d ln V was on average 1.0 eV from the measured one and its dE/dP 7 meV per GPa, though a soft crystal's error per GPa can be many times that; none of those tests used our PAW files with 4f in the core."}, "notes": ["Its molecules, chains or layers are only weakly bound to one another, so the modulus, and any slope per GPa, is rough.", "With 4f held in the core, the band edges are those of the other electrons, and the real crystal may have a 4f level between them.", "The remaining notes are on the crystal's structure and ground state.", "Sm is calculated as trivalent, with its 4f electrons held in the core, so their moment and levels are left out. Its PAW file is pslibrary's, regenerated with an added f projector that was set by agreement with VASP.", "Sm's empty 4f level may really lie below the conduction band, and narrow the gap.", "The gap in r²SCAN+rVV10 is usually too narrow, unless a real 4f level lies inside it."], "caution": "Some of these results are doubtful; see the notes after them.", "structure": {"cell": {"a": 6.694, "b": 9.29, "c": 9.234, "alpha": 69, "beta": 83.77, "gamma": 75.35}, "sites": [["Sm", "2i", 0.1335, 0.0864, 0.1869], ["N", "2i", 0.1293, 0.5725, 0.2351], ["N", "2i", 0.3221, 0.2597, 0.6481], ["N", "2i", 0.436, 0.7272, 0.6557], ["H", "2i", 0.0251, 0.377, 0.7738], ["H", "2i", 0.1849, 0.4122, 0.1543], ["H", "2i", 0.1713, 0.5518, 0.3455], ["H", "2i", 0.3353, 0.3623, 0.0244], ["H", "2i", 0.3686, 0.2495, 0.5421], ["H", "2i", 0.4151, 0.3139, 0.6807], ["H", "2i", 0.421, 0.8112, 0.7056], ["H", "2i", 0.4599, 0.6173, 0.7397], ["S", "2i", 0.2287, 0.758, 0.5576], ["S", "2i", 0.2594, 0.6959, 0.111], ["S", "2i", 0.3006, 0.0938, 0.7812], ["O", "2i", 0.0427, 0.7644, 0.6584], ["O", "2i", 0.1732, 0.7318, 0.96], ["O", "2i", 0.1539, 0.0385, 0.7199], ["O", "2i", 0.2254, 0.9136, 0.4382], ["O", "2i", 0.2333, 0.8383, 0.1507], ["O", "2i", 0.2211, 0.1407, 0.9158], ["O", "2i", 0.2314, 0.3313, 0.1046], ["O", "2i", 0.2655, 0.6271, 0.5014], ["O", "2i", 0.4734, 0.6056, 0.1274], ["O", "2i", 0.505, 0.0273, 0.1852]], "relaxed_in": "r²SCAN+rVV10", "starting_structure": "a calculated one from the Materials Project"}, "values": {"gap_slope_with_pressure_meV_per_GPa": 11.8, "gap_slope_with_log_volume_eV": -0.36, "least_direct_gap_slope_with_log_volume_eV": -0.49, "hydrostatic_bulk_modulus_GPa": 30.8}, "ground_state": {"method": "r²SCAN+rVV10", "program": "our DFT code", "energy_above_hull_meV_per_atom": 73, "band_gap_eV": 5.81, "magnetic_order_without_4f_moments": "none"}, "notes_on_the_results": {"notes": ["With 2% less and more volume (steps of 0.02 in ln V), and the shape and atoms relaxed, the pressure changes by +0.66 and −0.57 GPa, which is a bulk modulus of 30.8 GPa. Each 1% of volume changes a by 0.28%, b by 0.30% and c by 0.36%, and the angles too.", "The r²SCAN+rVV10 gap changes by +8 meV when squeezed and by −7 meV when stretched, so dE/d ln V is −0.36 eV and dE/dP is 11.8 meV per GPa.", "The least direct gap changes by +10 meV when squeezed and by −9 meV when stretched, so its dE/d ln V is −0.49 eV and its dE/dP is 15.9 meV per GPa.", "A slope of under 1 eV in the volume is within the method's error, so even its sign is unsure."]}, "run_times": {"this_property": ["Our DFT code, r²SCAN+rVV10 relaxation in a fixed cell, 11 runs (50 atoms, 80 k-points): from 42 s (3 steps) to 2.1 min (9 steps) on 16 vCPUs (AMD EPYC), summing to 16 min.", "Our DFT code, r²SCAN+rVV10 single point with band energies, 3 runs (50 atoms, 24 k-points, bands at 81 k-points): 23 to 33 s each on 16 vCPUs (AMD EPYC), summing to 84 s.", "Together these used 4.6 vCPU-hours."]}}